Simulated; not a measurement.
{"step": "C2H2* + O* → CHC* + OH*", "face": "Mo(321)", "about": "Part of a network of reactions for the thermal atomic layer deposition of Mo on itself. The slab was cut from the crystal at rev-vdW-DF2's lattice (a = 3.149 Å), and is 8.2 Å thick, with its lowest 45% of atoms held. It has narrow (110) terraces, between close-packed steps. In rev-vdW-DF2's tests of this slab with Cl, CO and an adatom, a finer k-mesh than the energies' moved an energy of adsorption by up to 0.02 eV (0.9%), a wider cell (where the site was the same) by 0.010 eV (0.5%), and more held layers by 0.007 eV (0.4%), where the percentages are of those energies' mean size.", "method": "Plane-wave PAW DFT in our DFT code. rev-vdW-DF2 made the structures and vibrations, from starts that learned potentials proposed, and r²SCAN+rVV10, optB88-vdW and RPBE are single points on those structures. optB88-vdW is close kin to rev-vdW-DF2, so their agreement shows little, and RPBE has no dispersion, so it binds large fragments too weakly. A star marks what is adsorbed. Each fragment is alone in its cell on a clean face, where a film that grows is crowded and rough. Energies are electronic, with no zero-point energy unless they say so. The slab is Mo66, with its lowest 30 atoms held, in a cell of 1.11 nm² by 22.5 Å, with a dipole correction. Its k-mesh is 2×2 shifted for structures and 3×3 for energies, which are extrapolated from a Gaussian smearing of 0.2 eV. Each energy had a search for lower electronic states. rev-vdW-DF2's also tested for a magnet, and the other methods have spin only where it found one. Wavenumbers are with the slab held still, so by the reduced mass the stretch of a bond to one of its atoms is too low, by up to about half where that atom is much the lighter. Reactants and products are each at their lowest found, and apart, from runs that aren't among those timed here. Atoms count as bonded within 1.22 times the sum of their covalent radii plus 0.1 Å, and hollows of different stacking aren't told apart.", "search": "The learned potential PET-MAD began 18 scans and 40 guesses with the bonds half made, and refined the lowest, which it also tried at 24 other places. Another learned potential climbed from 32 copies of the lowest tops. DFT tried 3 of the lowest paths, and a lower one may exist. Moves between sites and conformers are taken to be faster than the step. One calculator jumped between all these structures, which is the likely cause of any warning on its trajectory's energy.", "known_errors": ["Against 15 barriers of small molecules on Ru, Rh, Ir and NiAl, derived from measurements (three are those of functionals that match molecular beams, one of them RPBE), the mean absolute error was 0.41 eV (46% of the mean size) in rev-vdW-DF2, 0.50 (55%) in r²SCAN+rVV10, 0.35 (39%) in optB88-vdW and 0.16 (18%) in RPBE. On average rev-vdW-DF2 put the 7 from the gas 0.56 eV (77%) too low, the 5 splittings on the surface 0.29 eV (31%) too low and the 3 recombinations 0.28 eV (22%) too high. In rev-vdW-DF2, 29 differences between them of over 0.2 eV (0.87 on average) were 58% off, and 86% had the right sign. So rev-vdW-DF2 missed our pass mark (0.2 eV and 25%, with differences under 50% off and 85% right in sign). RPBE met it. Trends between faces are barely tested. No measured case had a halogen, a precursor or a large ligand, or was on Mo or a silicide.", "A random 162 steps were searched again on PET-MAD alone, about three times as hard and from another seed. In rev-vdW-DF2 its top was over 0.1 eV lower (about 14% of a typical barrier) in 24, and that much higher in 11. Only 10 of the lower ones were converged saddles that lead to the products, and those were at most 0.5 eV lower.", "As a test of the program alone, VASP made r²SCAN+rVV10 single points on the same structures for 1099 steps of smaller fragments without spin. Its barriers differed from our DFT code's by a mean 0.004 eV (0.6% of their mean size), and by at most 0.03."], "outcome": "The top is a saddle that was converged on DFT's forces, with a negative curvature along its mode. DFT relaxations from its two sides gave the structures before and after it. Those could stop at 0.05 eV/Å, so either may be a shelf and no true minimum.", "top_above_the_reactants_eV": {"rev-vdW-DF2": 1.38, "r²SCAN+rVV10": 1.5, "optB88-vdW": 1.48, "RPBE": 1.51, "range": "0.13 eV, 9% of their mean size (0.12 eV without RPBE)"}, "reaction_energy_eV": {"rev-vdW-DF2": 0.47, "r²SCAN+rVV10": 0.48, "optB88-vdW": 0.5, "RPBE": 0.47, "range": "0.03 eV, 6% of their mean size (0.03 eV without RPBE)", "signs": "agree"}, "rates": {"about": "By transition-state theory, at kT/h over the highest in free energy of the top and the two sides, with no tunnelling, diffusion or count of equivalent paths. Where two fragments meet, a constant is per site, and is to be multiplied by both coverages. The adsorbate's atoms vibrate harmonically on a rigid slab, with imaginary modes and those under 50 cm⁻¹ raised to that, which understates the entropy of what is loosely bound.", "°C": [200, 300, 400], "forward": {"rev-vdW-DF2_zero_point_change_to_the_top_eV": -0.12, "rev-vdW-DF2_prefactor_over_the_top_at_300_°C_per_s": "7.2e+12", "log10_rate_constant_per_s": {"rev-vdW-DF2": [-0.6, 1.7, 3.4], "r²SCAN+rVV10": [-1.9, 0.7, 2.6], "optB88-vdW": [-1.7, 0.8, 2.7], "RPBE": [-2.0, 0.6, 2.5], "range": [1.4, 1.1, 0.9], "range_without_RPBE": [1.3, 1.0, 0.8]}}, "backward": {"rev-vdW-DF2_zero_point_change_to_the_top_eV": -0.1, "rev-vdW-DF2_prefactor_over_the_top_at_300_°C_per_s": "2.4e+12", "log10_rate_constant_per_s": {"rev-vdW-DF2": [3.7, 5.2, 6.3], "r²SCAN+rVV10": [2.7, 4.3, 5.5], "optB88-vdW": [3.0, 4.6, 5.8], "RPBE": [2.4, 4.1, 5.4], "range": [1.3, 1.1, 0.9], "range_without_RPBE": [1.0, 0.9, 0.8]}}}, "in_rev-vdW-DF2": {"apart": {"C2H2*": "C to 3 Mo (×2)", "O*": "O to 3 Mo", "CHC*": "C to 4 Mo; C to 3 Mo", "OH*": "O to 2 Mo"}, "along_the_path": {"before": {"eV_against_the_top_on_the_structures_mesh": -1.15, "parting_C3–H4_Å": 1.11, "forming_H4–O5_Å": 2.61, "bonded": "C to 3 Mo; C to 4 Mo; O to 2 Mo"}, "top": {"eV_against_the_top_on_the_structures_mesh": 0.0, "parting_C3–H4_Å": 1.43, "forming_H4–O5_Å": 1.29, "bonded": "C to 3 Mo; C to 4 Mo; H to 1 Mo; O to 2 Mo"}, "after": {"eV_against_the_top_on_the_structures_mesh": -0.85, "parting_C3–H4_Å": 2.77, "forming_H4–O5_Å": 0.98, "bonded": "C to 3 Mo; C to 4 Mo; O to 2 Mo"}}, "at_the_top": {"bonds_to_the_slab_Å": {"C1–Mo(s)": [2.2, 2.2, 2.29], "C3–Mo(s)": [2.2, 2.23, 2.25, 2.3], "H4–Mo(s)": [1.96], "O5–Mo(s)": [1.93, 2.17]}, "own_bonds_Å": {"C1–H2": 1.1, "C1–C3": 1.44}, "bader_charge_e": -2.13, "bader_charges_e": {"C1": -0.64, "H2": 0.07, "C3": -0.88, "H4": 0.36, "O5": -1.04}, "work_function_eV": {"clean": 4.45, "with_it": 4.59}, "d_band_centre_of_the_bonded_atoms_when_clean_eV": -0.2, "largest_move_of_a_slab_atom_Å": 0.19, "wavenumbers_cm-1": "1526i 244 304 328 368 428 491 560 566 729 989 1020 1102 1492 2923", "structure_Å": "C1 0.00 0.00 0.50; H2 -0.42 0.32 1.47; C3 0.20 -1.41 0.25; H4 -0.72 -1.78 1.29; O5 -1.95 -2.03 1.55; Mo(s) -1.11 -0.63 -1.41; Mo(s) 1.86 -0.11 -0.66; Mo(s) -0.09 1.84 -0.70; Mo(s) 1.01 -2.54 -1.45; Mo(s) -1.01 -3.27 0.05; Mo(s) -3.15 -1.42 0.16"}}, "run_times": ["a search for a fragment's poses with the learned potential PET-MAD (70 atoms): 85 s on 16 vCPUs (AMD EPYC).", "a search for a step's saddles with the learned potential PET-MAD (71 atoms): 1,364 s on 16 vCPUs (Intel Xeon).", "rev-vdW-DF2 search for a saddle and its ends in our DFT code, with the learned potential PET-MAD choosing the steps, 2 runs (71 atoms): 360 to 587 s each on 16 vCPUs (AMD EPYC, Intel Xeon).", "rev-vdW-DF2 relaxation of a slab in our DFT code (66 atoms): 29 s on 16 vCPUs (AMD EPYC).", "rev-vdW-DF2 single point on a slab in our DFT code, with a search for lower electronic states, 3 runs (66 to 71 atoms): 15 to 266 s each on 16 vCPUs (AMD EPYC).", "r²SCAN+rVV10 single point on a slab in our DFT code, with a search for lower electronic states, 2 runs (66 to 71 atoms): 109 to 142 s each on 16 vCPUs (AMD EPYC).", "optB88-vdW single point on a slab in our DFT code, with a search for lower electronic states, 2 runs (66 to 71 atoms): 31 to 69 s each on 16 vCPUs (AMD EPYC).", "RPBE single point on a slab in our DFT code, with a search for lower electronic states, 2 runs (66 to 71 atoms): 29 to 57 s each on 16 vCPUs (AMD EPYC).", "searches for saddles and their ends with a learned potential, and not DFT (71 atoms): 17 s on one shared H100.", "rev-vdW-DF2 force constants of an adsorbate by finite differences in our DFT code (71 atoms): 1,144 s on 16 vCPUs (Intel Xeon)."]}